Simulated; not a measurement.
{"formula": "MnRh6Sn", "space_group": "P4/mmm", "property": "Bader charges", "method": {"name": "r²SCAN, with Bader's analysis of the density", "program": "our DFT code", "known_error": "In our tests on over 100 crystals, our DFT code's and VASP's mean charges of an element differed by 0.01 e in the median, and by about 0.3 e at most, in perchlorates, where our DFT code's match a calculation with all the electrons."}, "notes": ["Sites are numbered by element in the order of the structure's list, and are given only where an element's atoms differ by 0.05 e or more.", "A Bader charge is not an oxidation state: in a salt it's usually smaller, and in an alloy it also counts how the atoms share the space.", "Our own script averages the atoms' charges, and gives any maximum of the density on a bond between two like atoms of a non-metal or metalloid to those atoms.", "Electrons between the atoms, as in an electride, count as an atom's unless the density has a maximum there.", "The values leave out spin–orbit coupling.", "The remaining notes are on the crystal's structure and ground state.", "r²SCAN can give a metal moments that are too large, or that the real one lacks, and can choose the wrong order."], "values": {"mean_charges_e": {"Mn": 0.92, "Rh": -0.3, "Sn": 0.9}, "charges_of_unlike_sites_e": {"Rh1": -0.26, "Rh2": -0.34, "Rh3": -0.3}, "mean_basin_volumes_Å3": {"Mn": 9.8, "Rh": 15.2, "Sn": 14.0}}, "structure": {"cell": {"a": 3.872, "c": 7.674}, "sites": [["Mn", "1a", 0, 0, 0], ["Rh", "1c", 0.5, 0.5, 0], ["Rh", "1d", 0.5, 0.5, 0.5], ["Rh", "4i", 0, 0.5, 0.2394], ["Sn", "1b", 0, 0, 0.5]], "relaxed_in": "r²SCAN", "starting_structure": "a calculated one from the Alexandria database"}, "ground_state": {"method": "r²SCAN", "program": "our DFT code", "energy_above_hull_meV_per_atom": 65, "magnetic_order": "antiferromagnetic"}, "run_times": {"this_property": ["Our DFT code, r²SCAN single point with Bader charges (16 atoms, 400 k-points, spin-polarised): 45 s on 16 vCPUs (AMD EPYC)."]}}